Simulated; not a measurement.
{"formula": "InVO4", "space_group": "P2/c", "property": "surface energy and band edges", "of": {"face": "(0 1 0)", "termination": "2 O, with In at 0.43 Å beneath it as cut"}, "method": {"name": "r²SCAN on a slab, with HSE06 for the band edges that are marked so", "program": "dft", "known_error": "In our tests on ten faces, ionisation energies were on average 0.4 eV off in HSE06 and 0.8 in r²SCAN, and up to 1.1 and 1.7 too low (MgO), and seven faces' affinities 0.3 and 0.4 eV off on average, and up to 0.9 and 1.2; the surface energy is untested."}, "notes": ["The cut breaks 17.1 In–O (2.30 Å) bonds per nm², for the two new faces together.", "The slab is bare and stoichiometric. A learned potential (PET-OMat) chose its cut and starting positions, from which r²SCAN relaxed it, with its middle held. A reconstruction may have been missed.", "The remaining notes are on the crystal's structure and ground state.", "A real form can lie above another if it is made at high pressure or temperature. DFT can also misrank two forms, as r²SCAN puts rutile above anatase, and hcp Co above bcc.", "The gap in r²SCAN is typically 20 to 30% too narrow, by our tests."], "caution": "Some of these results are doubtful; see the notes after them.", "structure": {"cell": {"a": 4.737, "b": 5.632, "c": 4.942, "beta": 92.15}, "sites": [["In", "2e", 0, 0.2005, 0.25], ["V", "2f", 0.5, 0.6809, 0.25], ["O", "4g", 0.2515, 0.1235, 0.611], ["O", "4g", 0.2897, 0.4032, 0.0441]], "relaxed_in": "r²SCAN", "starting_structure": "a calculated one from the Materials Project", "slab": {"atoms": 36, "thickness_A": 16.9, "surface_cell": {"a": 4.74, "b": 4.94, "gamma": 92.1}}}, "values": {"surface_energy_J_per_m2": 0.7, "ionisation_energy_eV": 7.04, "electron_affinity_eV": 5.06, "ionisation_energy_hse06_eV": 7.71, "electron_affinity_hse06_eV": 4.67, "gap_at_face_eV": 1.98, "tensile_surface_stress_averaged_over_directions_N_per_m": 0.7, "outer_atoms_move_out_from_slab_middle_A": {"O": 0.06}}, "ground_state": {"method": "r²SCAN", "program": "dft", "energy_above_hull_meV_per_atom": 57, "magnetic_order": "none"}, "notes_on_the_results": {"notes": ["The surface stress isn't converged with thickness: a thinner slab gives 0.4 N/m.", "Another cut of this face gives 0.68 J/m².", "The remaining notes are on the crystal's structure and ground state.", "The crystal lies 57 meV per atom above another structure of this formula, a measured one (COD 2106117) in space group Cmcm."]}, "run_times": {"this_property": ["The learned potential PET-OMat, first guess at the structure, which DFT may not use (12 atoms): 12 s on 4 vCPUs (AMD EPYC).", "The learned potential PET-OMat, screening and relaxations of candidate slabs, 3 runs (at most 128 atoms): from 1.8 min (1 face) to 8.5 min (14 faces) on 16 vCPUs (AMD EPYC), summing to 13 min.", "r²SCAN relaxation in a fixed cell, 10 runs (cell with vacuum): from 10 s (24 atoms, 16 k-points, 6 steps) to 35 s (60 atoms, 12 k-points, 10 steps) on 16 vCPUs (AMD EPYC), summing to 3.6 min.", "r²SCAN single point, 10 runs: from 9 s (12 atoms, 100 k-points) to 27 s (48 atoms, 4 k-points, cell with vacuum) on 4 vCPUs (AMD EPYC), summing to 2.7 min.", "r²SCAN single point, 8 runs (cell with vacuum): from 10 s (36 atoms, 20 k-points) to 27 s (60 atoms, 20 k-points) on 16 vCPUs (AMD EPYC), summing to 2.2 min.", "r²SCAN single point with band energies, 5 runs (cell with vacuum): from 20 s (36 atoms, 25 k-points, bands at 38 k-points) to 53 s (60 atoms, 20 k-points, bands at 38 k-points) on 16 vCPUs (AMD EPYC), summing to 3.0 min.", "r²SCAN single point with band energies, 2 runs (12 atoms, bands at 1 k-point): 6 s (54 k-points) and 7 s (72 k-points) on 4 vCPUs (AMD EPYC).", "HSE06 single point with band energies (12 atoms, 72 k-points, bands at 2 k-points): 21 s on 16 vCPUs (AMD EPYC).", "HSE06 single point, 5 runs (cell with vacuum): from 60 s (24 atoms, 9 k-points) to 5.9 min (36 atoms, 9 k-points) on 16 vCPUs (AMD EPYC), summing to 18 min.", "Together these used 11 vCPU-hours.", "These runs were for 5 cuts of its faces together."]}}